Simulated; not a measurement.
{"formula": "Ag2Al2SeS3", "space_group": "C2", "property": "point defect", "of": {"defect": "Se vacancy"}, "method": {"name": "r²SCAN supercell at one k-point, searched from several starting structures in PBEsol, corrected for its size, and set against HSE06's band edges", "program": "VASP 6.6.1, with our DFT code for the band edges and the permittivity, and pydefect 0.10.1 for the correction", "known_error": "Seven anion vacancies' levels were 0.6 eV from measured ones on average; formation energies were 0.5 eV off for Schottky and Frenkel pairs, nearly all in halides, and a like calculation of neutral oxygen vacancies was 0.8 eV off."}, "notes": ["Charges from +2 to −4 were calculated, in a supercell of 48 atoms whose images lie 10.5 Å apart. There, at one mean-value k-point, away from Γ, VASP relaxed 20 defect structures with PBEsol, and then, with r²SCAN, the best at each charge that the defect held. A relaxation stops, often at its first step in the second functional, once it is predicted to gain under 4 meV more in the first or 8 meV in the second, and that gain is counted. One that runs out of steps may have up to 50 meV left. The size correction (after Kumagai and Oba) uses a static permittivity of 7.7 to 8.0 by axis.", "The remaining notes are on the crystal's structure and ground state.", "r²SCAN puts Cu's and Ag's filled d levels too high, so such a compound's gap is typically 0.6 to 1.1 eV too narrow, and can close."], "caution": "Some of these results are doubtful; see the notes after them.", "structure": {"cell": {"a": 11.923, "b": 5.751, "c": 5.847, "beta": 118.53}, "sites": [["Ag", "4c", 0.1339, 0, 0.871], ["Al", "4c", 0.127, 0.5177, 0.3822], ["Se", "2a", 0, 0.2957, 0], ["S", "2b", 0, 0.7198, 0.5], ["S", "4c", 0.2508, 0.267, 0.7026]], "relaxed_in": "r²SCAN", "starting_structure": "a calculated one from the Open Quantum Materials Database"}, "values": {"host_band_gap_eV": 2.91, "stable_charges": [2, 0, -1], "transition_levels": [{"charges": "+2/0", "above_valence_band_eV": 0.99, "below_conduction_band_eV": 1.92}, {"charges": "0/-1", "above_valence_band_eV": 2.32, "below_conduction_band_eV": 0.59}], "formation_energy_with_fermi_level_at_valence_band_top_eV": {"+2": 0.29, "+1": 2.26, "0": 2.28, "-1": 4.59, "-2": 7.54}, "formation_energy_with_fermi_level_in_mid_gap_eV": 2.28, "growth_for_these_energies": {"favours_the_defect": "most", "chemical_potentials_from_elements_at_0_K_eV": {"Se": -0.74}, "in_equilibrium_with": ["elemental Ag", "solid Al₂S₃ from the Materials Project"]}, "opposite_growth": {"chemical_potentials_from_elements_at_0_K_eV": {"Se": 0.0}, "in_equilibrium_with": ["elemental Se"], "adds_to_formation_energy_eV": 0.74}, "unpaired_electrons": {"+2": 0, "0": 0, "-1": 1}, "capture_of_a_carrier": {"charge_before": -1, "captures": "hole", "zero_phonon_line_eV": 2.32, "relaxation_energy_eV": 0.34, "mean_phonon_energy_meV": 31, "huang_rhys_factor": 11.0, "classical_barrier_to_nonradiative_capture_eV": 2.88, "emission_peak_if_radiative_eV": 1.98, "emission_width_at_300_K_eV": 0.33}}, "ground_state": {"method": "r²SCAN", "program": "our DFT code", "energy_above_hull_meV_per_atom": 3, "magnetic_order": "none"}, "notes_on_the_results": {"notes": ["Aligned by the mean electrostatic potential, HSE06's valence-band top lies 0.52 eV below r²SCAN's, and its conduction-band bottom 0.11 eV above r²SCAN's, whose gap is 2.29 eV with the supercell's settings. Unless it is said below, a deep level stays put while those edges move, so its depth changes by that edge's shift.", "The level (+2/0) takes more than one electron at once (negative U), and there the charge +1 lies 0.98 eV higher.", "At a charge of +2, its 2 nearest Al (at first 2.38 Å away) move about 0.85 Å outwards, and its 2 nearest Ag (at first 2.68 Å away) move about 0.55 Å outwards. At a charge of 0, one Ag atom nearby moves 1.5 Å towards the site, and then has 2 S at 2.64 to 3.10 Å, 2 Ag at 2.67 to 3.14 Å and 2 Al at 2.80 to 2.84 Å, while one other Ag atom moves 1.5 Å towards the site. At a charge of −1, with one unpaired electron and 54% of the atoms' spin on two Ag and two Al, one Ag atom nearby moves 1.6 Å towards the site, and then has 2 Al at 2.60 to 2.91 Å, 2 Ag at 2.70 to 3.06 Å and 2 S at 2.75 to 3.05 Å, while one other Ag atom moves 1.5 Å towards the site.", "These energies put the crystal 3 meV per atom above its competing phases of other formulas, which is within the functional's error, so it is taken as level with them, which narrows the chemical potentials' range or fixes them.", "At a charge of −1 the defect can capture a hole from the valence-band top, which frees 2.32 eV. The atoms then move, by 4.7 amu^½ Å in mass-weighted distance, and give 0.34 eV to phonons, so the emission peaks at 1.98 eV. Of that relaxation, 0.10 eV is the correction for the cell's size, mostly for the ions' polarisation beyond it. The motion and its forces are only those within the cell. By the forces that set off that motion, the phonons' mean energy is 31 meV, and so the Huang–Rhys factor is 11. That makes the band 0.24 eV wide at half its height in the cold, and 0.33 eV at 300 K. The two states' parabolas cross 2.9 eV up, which is the classical barrier to capture without light. Any error in HSE06's gap passes into these energies. Stiff modes rule the phonons' mean energy, so the Huang–Rhys factor is a lower bound. In our tests in GaN, this method's emission peaks were 0.15 to 0.9 eV too low.", "With the Fermi level at the valence-band top, the formation energy is 11.71 eV at a charge of −3 and 16.16 eV at −4. By these runs those charges are never stable, and in a larger cell the defect may not keep them.", "Only the nearest neighbours are listed, so longer bonds may be left out. HSE06 often makes so wide a gap too narrow, by a few tenths of an eV or, in the widest, by over 2 eV, so levels may lie further from one edge or both than is given, and one just inside the true gap may be missed. The edges' error also passes into the formation energies of charged states, and of those with a shallow or localised carrier."]}, "run_times": {"this_property": ["Our DFT code, r²SCAN single point (8 atoms, 60 k-points): 9 s on 4 vCPUs (AMD EPYC).", "Our DFT code, HSE06 single point with band energies (8 atoms, 60 k-points, bands at 3 k-points): 57 s on 16 vCPUs (AMD EPYC).", "Our DFT code, r²SCAN single point with band energies (8 atoms, 5×5×5 k-mesh, bands at 4 k-points): 13 s on 4 vCPUs (AMD EPYC).", "Our DFT code, r²SCAN DFPT Γ-point phonons, permittivity and Born charges with their ground state (8 atoms, 96 k-points, further k-points of its own for the field's response): 37 s on 16 vCPUs (AMD EPYC).", "pydefect, finite-size charge corrections, 24 runs: 2 to 4 s each on 4 vCPUs, summing to 56 s.", "Its runs, timed or not, include those on the perfect crystal, and any on an element, but not those behind its hull of competing phases."]}}